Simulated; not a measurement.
{"formula": "MgMnAs2O7", "space_group": "P2_1/c", "property": "electric field gradients and quadrupole couplings", "method": {"name": "r²SCAN+U (U = 1.7 eV on Mn)", "program": "dft", "known_error": "In our tests on 74 crystals, none a known magnet or with a U, 83 quadrupole couplings lay typically 10% from the measured ones, but small ones can be far off, and in four salts with nearly degenerate d orbitals Fe's Mössbauer splittings were mostly 1.6 to 3 times too large."}, "notes": ["The gradients are for atoms at rest. Vzz is the tensor's principal value of largest size. A coupling is the size of eQVzz/h, for the isotope's tabulated quadrupole moment Q (Stone, IAEA, INDC(NDS)-0833, 2021). A site's number counts its element's sites in the structure's order.", "The gradients are those of the magnetic state, whose order, uneven filling of the orbitals or slight distortion can give a site a gradient or an asymmetry that the structure's symmetry forbids. Where it makes a site's atoms differ, the largest is given. An NQR line leaves out the hyperfine field of that order, which would split it.", "The remaining notes are on the crystal's structure and ground state.", "In our tests on oxides of divalent Mn or Ni, the gap in r²SCAN with a U was mostly too narrow, by up to 1.8 eV.", "r²SCAN+U can choose the wrong magnetic order, or give one to a crystal that really has none."], "caution": "Some of these results are doubtful; see the notes after them.", "values": {"sites": {"Mg": {"Vzz_1e21_V_per_m2": 0.63, "asymmetry": 0.97, "isotope": "25Mg", "quadrupole_coupling_size_MHz": 3.04, "highest_NQR_line_MHz": 0.808}, "Mn": {"Vzz_1e21_V_per_m2": 5.95, "asymmetry": 0.09, "isotope": "55Mn", "quadrupole_coupling_size_MHz": 47.4, "highest_NQR_line_MHz": 14.2}, "As1": {"Vzz_1e21_V_per_m2": 14.7, "asymmetry": 0.11, "Vzz_axis": "towards a neighbouring O", "isotope": "75As", "quadrupole_coupling_size_MHz": 111, "highest_NQR_line_MHz": 55.5}, "As2": {"Vzz_1e21_V_per_m2": 15.0, "asymmetry": 0.06, "Vzz_axis": "towards a neighbouring O", "isotope": "75As", "quadrupole_coupling_size_MHz": 113, "highest_NQR_line_MHz": 56.4}, "O1": {"Vzz_1e21_V_per_m2": 13.6, "asymmetry": 0.23, "isotope": "17O", "quadrupole_coupling_size_MHz": 8.39, "highest_NQR_line_MHz": 2.49}, "O2": {"Vzz_1e21_V_per_m2": 13.5, "asymmetry": 0.27, "isotope": "17O", "quadrupole_coupling_size_MHz": 8.37, "highest_NQR_line_MHz": 2.48}, "O3": {"Vzz_1e21_V_per_m2": 14.1, "asymmetry": 0.37, "isotope": "17O", "quadrupole_coupling_size_MHz": 8.71, "highest_NQR_line_MHz": 2.55}, "O4": {"Vzz_1e21_V_per_m2": 16.4, "asymmetry": 0.29, "isotope": "17O", "quadrupole_coupling_size_MHz": 10.2, "highest_NQR_line_MHz": 3.0}, "O5": {"Vzz_1e21_V_per_m2": 13.5, "asymmetry": 0.26, "isotope": "17O", "quadrupole_coupling_size_MHz": 8.38, "highest_NQR_line_MHz": 2.48}, "O6": {"Vzz_1e21_V_per_m2": 13.7, "asymmetry": 0.32, "isotope": "17O", "quadrupole_coupling_size_MHz": 8.45, "highest_NQR_line_MHz": 2.49}, "O7": {"Vzz_1e21_V_per_m2": 13.6, "asymmetry": 0.27, "isotope": "17O", "quadrupole_coupling_size_MHz": 8.44, "highest_NQR_line_MHz": 2.5}}}, "structure": {"cell": {"a": 7.269, "b": 8.67, "c": 9.561, "beta": 116.76}, "sites": [["Mg", "4e", 0.2413, 0.0632, 0.122], ["Mn", "4e", 0.2588, 0.0556, 0.6254], ["As", "4e", 0.0226, 0.7387, 0.7151], ["As", "4e", 0.4793, 0.7449, 0.0393], ["O", "4e", 0.0048, 0.5814, 0.6087], ["O", "4e", 0.1462, 0.2472, 0.71], ["O", "4e", 0.0355, 0.5985, 0.126], ["O", "4e", 0.2486, 0.6963, 0.8808], ["O", "4e", 0.3561, 0.2539, 0.5393], ["O", "4e", 0.4571, 0.5921, 0.6226], ["O", "4e", 0.4933, 0.0876, 0.3507]], "relaxed_in": "r²SCAN+U (U = 1.7 eV on Mn)", "starting_structure": "a calculated one from the Materials Project"}, "ground_state": {"method": "r²SCAN+U", "program": "dft", "energy_above_hull_meV_per_atom": 0, "magnetic_order": "antiferromagnetic"}, "notes_on_the_results": {"notes": ["By Löwdin's projections, As1's p orbital along the axis of Vzz holds 0.65 electrons, and the two across it 0.66 each on average; As2's p orbital along the axis of Vzz holds 0.65 electrons, and the two across it 0.66 each on average. These counts move charge from anions to cations, so they compare only between sites with like neighbours, and to about 0.03 electron. In our tests an imbalance of under 0.2 electron followed the gradient poorly.", "Where the asymmetry is near 1, Vzz's sign and axis say little.", "The remaining notes are on the crystal's structure and ground state.", "The crystal's relaxation moved far from the starting structure."]}, "run_times": {"this_property": ["r²SCAN+U single point with electric field gradients (44 atoms, 72 k-points, spin-polarised): 98 s on 16 vCPUs (AMD EPYC).", "r²SCAN+U single point (44 atoms, 72 k-points, spin-polarised): 2.1 min on 16 vCPUs (AMD EPYC).", "Together these used 60 vCPU-minutes."]}}